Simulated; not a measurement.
{"formula": "Na2PbCoO4", "space_group": "I-4", "property": "magnetic ground state among collinear orders", "method": {"name": "r²SCAN+U (U = 2.3 eV on Co)", "program": "dft", "known_error": "On oxides and halides with a U in our tests, it told rightly whether a magnet has a net moment or is an antiferromagnet in 158 of 184, missed measured ordered moments by 0.3 μB on average, and gave an order to 10 of 11 that really have none. Its competing phases and elements may have used any of our builds. Put on one zero, their energies agreed within 0.13 meV per atom in nine of ten, but about one magnetic run in fifty ended in another state."}, "notes": ["The moments are spins alone, and a site's is that within a sphere whose radius is about 0.4 of its atom's shortest bond.", "The values with spin–orbit coupling rest on a further run, with no atom moved and the spins started along c. All the others leave it out.", "In our tests on oxides, the gap in r²SCAN with a U missed measured ones by 0.5 eV on average, and was about as often too wide as too narrow."], "caution": "Some of these results are doubtful; see the notes after them.", "structure": {"cell": {"a": 5.55, "c": 7.456}, "sites": [["Na", "2a", 0, 0, 0], ["Na", "2c", 0, 0.5, 0.25], ["Pb", "2b", 0, 0, 0.5], ["Co", "2d", 0, 0.5, 0.75], ["O", "8g", 0.2056, 0.2542, 0.6396]], "relaxed_in": "r²SCAN+U (U = 2.3 eV on Co)", "starting_structure": "a calculated one from the Alexandria database"}, "values": {"magnetic_order": "ferromagnetic", "kind_of_order_is_decided_in_this_method": true, "net_moment_μB_per_formula_unit": 3.0, "magnetisation_T": 0.3, "site_moments_μB": {"Co": 2.49, "O": 0.05}, "with_spin_orbit": {"sizes_of_spin_moments_μB": {"Co": 2.49}, "net_spin_moment_μB_per_formula_unit": 3.0}, "without_it_on_the_same_k_points": {"sizes_of_spin_moments_μB": {"Co": 2.49}, "net_spin_moment_μB_per_formula_unit": 3.0}, "list_of_orders": [{"order": "parallel spins", "energy_meV_per_magnetic_atom": 0}, {"order": "spins opposed in half of the Co–Co pairs at 5.41 Å, all at 5.55 Å and none at 7.46 Å", "energy_meV_per_magnetic_atom": 1.1}, {"order": "spins opposed in half of the Co–Co pairs at 5.41 Å, half at 5.55 Å and all at 7.46 Å", "energy_meV_per_magnetic_atom": 1.2}, {"order": "spins opposed in half of the Co–Co pairs at 5.41 Å, all at 5.55 Å and all at 7.46 Å", "energy_meV_per_magnetic_atom": 1.3}, {"order": "spins opposed in all of the Co–Co pairs at 5.41 Å, none at 5.55 Å and none at 7.46 Å", "energy_meV_per_magnetic_atom": 3.5}]}, "ground_state": {"method": "r²SCAN+U", "program": "dft", "energy_above_hull_meV_per_atom": 145}, "notes_on_the_results": {"notes": ["By their coarse meshes of k-points, the list's energies can be several meV off.", "This is the lowest state found from seven collinear starts. The list's distances and energies, per Co, are from rougher runs with fewer k-points, on the structure relaxed from parallel spins. With the full k-points, and relaxed only where that promised a gain, the best other state lies 1.1 meV per Co higher. The list leaves out further states, from +1.8 up.", "The electrons with a U may settle in several states, and this is the lowest that a search found in this cell."]}}